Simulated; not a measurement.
{"formula": "W2NiB2", "space_group": "Immm", "property": "optical response and colour of a metal", "method": {"name": "r²SCAN", "program": "dft", "known_error": "In our tests on 21 metals, its reflectance near 633 nm missed the measured one by 4 percentage points in the median, but by 19 to 28 in copper, TiN and AuAl₂, and in an earlier test by 38 in VN."}, "notes": ["The spectrum is that of independent particles, without local fields or spin–orbit coupling. The free electrons' damping isn't calculated, but taken as 0.1 eV. The transitions between bands are smeared by 0.1 eV, and their lifetimes, which would smooth peaks and dips, are left out.", "A reflectance is a flat surface's at normal incidence, and the colour is that of its mirror reflection in daylight. They and ε are means over polarisations. The film is free-standing and has that mean ε, and the sunlight is AM1.5G. The sphere is far smaller than the wavelength, and a value for a range is a mean over photon energy.", "The lowest plasmon is taken as the first energy at which ε₁ rises through zero with an ε₂ under 2, or under 5 if that zero is sharp."], "structure": {"cell": {"a": 3.188, "b": 4.545, "c": 7.062}, "sites": [["W", "4i", 0, 0, 0.2995], ["Ni", "2b", 0, 0.5, 0.5], ["B", "4g", 0, 0.2962, 0]], "relaxed_in": "r²SCAN", "starting_structure": "a calculated one from the Materials Project"}, "values": {"unscreened_plasma_energy_of_free_electrons_eV": 3.51, "least_unscreened_plasma_energy_over_polarisations_eV": 3.41, "polarisation_of_plasmon_and_onset": "none, as they are those of the mean ε", "lowest_plasmon_eV": null, "interband_onset_eV": null, "reflectance_percent": {"450 nm": 49, "550 nm": 54, "633 nm": 52, "650 nm": 52}, "permittivity_at_633_nm": {"ε1": 6.4, "ε2": 23}, "interband_ε2": {"0.5 eV": 69, "0.75 eV": 49, "1 eV": 39, "1.25 eV": 35, "1.5 eV": 29, "2 eV": 23, "3 eV": 15, "5 eV": 13}, "colour_CIELAB": {"L*": 78, "a*": -2, "b*": 4, "C*": 5}, "sunlight_absorbed_by_an_opaque_piece_percent": 43, "daylight_through_a_10_nm_film_percent": 19, "width_of_hyperbolic_range_eV": 0.0, "absorption_of_a_small_sphere_in_water_um2_per_um3": {"400 to 700 nm": 12, "700 to 1350 nm": 4.4}, "mean_interband_ε2_from_800_to_2500_nm": 42}, "ground_state": {"method": "r²SCAN", "program": "dft", "energy_above_hull_meV_per_atom": 0, "magnetic_order": "none"}, "notes_on_the_results": {"notes": ["The free electrons' plasma energy is 3.51 eV (3.5 along a, 3.6 along b and 3.4 along c). The mean ε₁ first rises through zero at 0.83 eV, but with an ε₂ of 46 that is too damped to count as a plasmon. The mean ε has no plasmon up to 24 eV.", "The mean ε₂ of the transitions between bands is already over 1 at 0.3 eV, the lowest energy that is looked at, so no onset is given.", "At 633 nm, depending on the polarisation, it reflects 52% along a, 55% along b and 51% along c, a contrast of 3 points by the unrounded values.", "The absorption of a small sphere of it in water has no strong, clear peak between 0.5 and 5 eV, but rises to 37 μm² per μm³ by 5 eV. The sphere's plasmon needs ε₁ near −3.5 and a small ε₂.", "From 4.73 eV to 5.97 eV, ε₁ is negative for one polarisation and positive for another, and that is the widest of several such stretches. But to count as hyperbolic it has to be larger in size than ε₂ in both, and no such range is 0.05 eV wide. Within that stretch it comes nearest at 5.68 eV, where ε is −2.6 + 12i along a, 2.6 + 12i along b and 0.88 + 11i along c.", "The remaining notes are on the crystal's structure and ground state.", "Spin–orbit coupling takes the ground state's density of states at the Fermi level from 0.29 to 0.21 per eV per atom."]}, "run_times": {"this_property": ["r²SCAN single point with independent-particle optics (5 atoms, 1,080 k-points, 33 empty bands): 4.3 min on 4 vCPUs (AMD EPYC)."]}}